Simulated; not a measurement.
{"formula": "BaAl2TiO6", "space_group": "C2/c", "property": "band gap", "method": {"name": "HSE06, without phonons or spin–orbit coupling, but for the values that name the coupling", "program": "dft"}, "structure": {"cell": {"a": 8.602, "b": 11.494, "c": 6.236, "beta": 114.41}, "sites": [["Ba", "4e", 0, 0.1068, 0.25], ["Al", "8f", 0.122, 0.4285, 0.1552], ["Ti", "4e", 0, 0.7935, 0.25], ["O", "8f", 0.0772, 0.2829, 0.0277], ["O", "8f", 0.1206, 0.4598, 0.447], ["O", "8f", 0.1457, 0.0987, 0.7201]], "relaxed_in": "r²SCAN", "starting_structure": "a calculated one from the Alexandria database"}, "values": {"band_gap_eV": 5.83, "gap_type": "direct", "valence_top_at": "Γ", "conduction_bottom_at": "Γ", "least_direct_gap_eV": 5.83, "band_gap_with_spin_orbit_eV": 5.83}, "ground_state": {"method": "r²SCAN", "program": "dft", "energy_above_hull_meV_per_atom": 114, "band_gap_eV": 4.62, "magnetic_order": "none"}, "notes_on_the_results": {"notes": ["Spin–orbit coupling doesn't change the gap in r²SCAN on this structure, and so is taken not to change HSE06's."], "on_the_method": {"known_error": "In our tests on 35 oxides of early transition metals to which it gave over 4 eV, HSE06's gap was always wider than the measured one, mostly an edge of absorption, by 1.0 eV on average."}}, "run_times": {"this_property": ["HSE06 single point with band energies (20 atoms, 3×3×3 k-mesh, bands at 7 k-points): 19 s on 16 vCPUs (AMD EPYC).", "r²SCAN+SOC single point with band energies (20 atoms, 36 k-points, with a search for the band edges over many further k-points): 16 s on 16 vCPUs (AMD EPYC).", "Together these used 9.3 vCPU-minutes.", "Of these, the runs added for a study of the band edges with spin–orbit coupling (methods run: r²SCAN+SOC) used 4.3 vCPU-minutes.", "A calculation may also rest on runs that weren't added for it."]}}